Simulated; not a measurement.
{"formula": "LiYF4", "space_group": "I4_1/a", "property": "the optical frequencies, with the atoms that move in each", "method": {"name": "lattice dynamics at Γ, starting from the crystal as relaxed in HSE06", "program": "our DFT code", "run_in": "HSE06", "as_run": ["Our DFT code calculated the vibrations at Γ by perturbation theory in HSE06, for the relaxed crystal. The force constants come from a coarser k-mesh than usual, and are corrected by the change that r²SCAN shows between the two."], "in_general": "The harmonic frequencies at the zone centre of the primitive cell are calculated in the ground state's own method and magnetic order, for a metal or an insulator. They leave out the longitudinal shift, anharmonicity and the rest of the zone, so they can't show that a crystal is stable. Against 15 or more crystals' measurements, r²SCAN's and HSE06's highest frequency was typically 2 or 3% off, more if soft. Our DFT code gives the force constants, or VASP the forces on displaced atoms, from which our own scripts take them. The scripts impose the crystal's symmetry and the acoustic sum rule, and find the modes."}, "notes": ["Our DFT code calculated the vibrations at Γ by perturbation theory in HSE06, for the relaxed crystal. The force constants come from a coarser k-mesh than usual, and are corrected by the change that r²SCAN shows between the two."], "values": {"lowest_optical_vibration_at_Γ_in_cm⁻¹": 148, "highest_vibration_at_Γ_without_the_longitudinal_shift_in_cm⁻¹": 449}, "structure": {"origin_choice": 2, "cell": {"a": 5.174, "c": 10.746}, "sites": [["Li", "4a", 0, 0.25, 0.125], ["Y", "4b", 0, 0.25, 0.625], ["F", "16f", 0.1641, 0.0323, 0.7944]], "relaxed_in": "HSE06", "starting_structure": "a measured one from the Crystallography Open Database"}, "notes_on_the_results": {"notes": ["Optical vibrations at Γ in cm⁻¹, each with the element that has the largest share of its kinetic energy: 148 (×2, 88% F), 154 (100% F), 154 (×2, 65% F), 178 (56% F), 196 (×2, 58% Y), 207 (83% F), 238 (100% F), 244 (51% Y), 246 (44% F), 251 (100% F), 284 (×2, 81% F), 314 (×2, 97% F), 317 (73% F), 320 (×2, 78% F), 343 (66% Li), 354 (100% F), 362 (94% F), 368 (×2, 66% F), 371 (91% F), 425 (×2, 90% Li), 425 (60% Li), 427 (100% F), 446 (100% F), 449 (×2, 65% Li). In a polar crystal these are the transverse frequencies.", "Each element's frequency in cm⁻¹, if one of its atoms moved in every primitive cell, all in step, with the other atoms held, as a root mean square over sites and directions: Li 388, Y 210 and F 296. The root mean square of all the frequencies at Γ, with the three acoustic ones as zero, is 302 cm⁻¹."]}, "run_times": {"this_calculation": ["Our DFT code, HSE06 DFPT Γ-point phonons with their ground state (12 atoms, 32 k-points): 5.9 min on 16 vCPUs (AMD EPYC).", "Our DFT code, r²SCAN DFPT Γ-point phonons with their ground state, 2 runs (12 atoms): 15 s (32 k-points) and 80 s (75 k-points) on 16 vCPUs (AMD EPYC).", "Together these used 2.0 vCPU-hours."]}}